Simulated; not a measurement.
{"formula": "AgPaI6", "space_group": "C2/m", "property": "orbital make-up of the electronic states", "method": {"name": "r²SCAN+rVV10, with Löwdin's projections of the states", "program": "our DFT code", "known_error": "In our tests on 61 crystals, our DFT code and VASP agreed within 0.05 eV on a centre and 1 point on a share nine times in ten, but another choice of orbitals often changes a share by 10 to 60% of itself, and typically moves a centre by 0.1 eV, or by 0.3 for an early metal's d and 0.7 for a metal's p."}, "notes": ["Our DFT code projects the states on free atoms' orbitals, made orthogonal by Löwdin's method, and our own script averages over energy, so counts and shares are approximate.", "A shell's centre is the mean energy of the middle 80% of its filled states, over all its element's atoms, and its marks are the means around their 10% and 90% points. Its count includes its share of the bonds, so a formally empty shell has one too.", "Energies are from the valence-band top, and states are counted down to −12 eV, or −17 for Pa 6d and I 5p. A shell may have gaps between its marks, so its centre is a mean and needn't be a level. Weight in a distant band can pull a mark far out, and the centre too.", "In reality the 5f states of Pa are much changed by spin–orbit coupling and by correlation, which are left out, so their figures are only a rough guide.", "The shares of the highest filled and the lowest empty state are means over any states that are degenerate with them. Those within 0.3 eV can differ, since a flatter band nearby can outweigh that state.", "The rest of the states lies in shells that aren't named, such as most elements' outer s, or in no orbital, as between the atoms. Most metals' empty p shells aren't projected on, so their neighbours' counts and shares take in part of that weight.", "The d shell of Pa is wide enough to take in part of the neighbours' states, so its weight in the filled states can be too high.", "These states are calculated without spin–orbit coupling, which would split I 5p.", "The remaining notes are on the crystal's structure and ground state.", "Few compounds of Pa have been made, so a missing competing phase is likelier than usual.", "Where empty 5f levels set the gap, that in r²SCAN+rVV10 can be far narrower than a hybrid functional's, and we haven't tested it against measurement.", "With spin–orbit coupling a gap in r²SCAN+rVV10 is usually too narrow, so it needn't be nearer the real one than the gap without."], "structure": {"cell": {"a": 7.362, "b": 12.746, "c": 7.338, "beta": 112.36}, "sites": [["Ag", "2a", 0, 0, 0], ["Pa", "2d", 0, 0.5, 0.5], ["I", "4i", 0.26, 0, 0.7375], ["I", "8j", 0.2516, 0.1682, 0.2487]], "relaxed_in": "r²SCAN+rVV10", "starting_structure": "a calculated one from the Open Quantum Materials Database"}, "values": {"filled_shells": {"Ag 4d": {"electrons_per_atom": 9.9, "centre_eV": -3.3, "lower_mark_eV": -4.0, "upper_mark_eV": -1.7}, "Pa 6d": {"electrons_per_atom": 2.8, "centre_eV": null, "lower_mark_eV": null, "upper_mark_eV": -1.8}, "Pa 5f": {"electrons_per_atom": 1.7, "centre_eV": -1.51, "lower_mark_eV": -2.5, "upper_mark_eV": -0.9}, "I 5p": {"electrons_per_atom": 5.1, "centre_eV": -2.14, "lower_mark_eV": -3.7, "upper_mark_eV": -0.9}}, "shares_within_0.3_eV_of_the_valence_band_top_percent": {"I 5p": 78, "Ag 4d": 19, "Pa 5f": 2, "the rest": 1}, "shares_within_0.3_eV_of_the_conduction_band_bottom_percent": {"Pa 5f": 93, "I 5p": 6, "the rest": 1}, "shares_of_the_highest_filled_state_percent": {"I 5p": 81, "Ag 4d": 18, "the rest": 1}, "shares_of_the_lowest_empty_state_percent": {"Pa 5f": 100}}, "ground_state": {"method": "r²SCAN+rVV10", "program": "our DFT code", "energy_above_hull_meV_per_atom": 0, "magnetic_order": "none"}, "notes_on_the_results": {"notes": ["Part of Pa 6d lies far down, among the s bands, which pull its lower mark down to −12.4 eV, and can pull its centre too, which comes out at −4.06 eV, so neither is given as a value."]}, "run_times": {"this_property": ["Our DFT code, r²SCAN+rVV10 single point with density of states (8 atoms, 5×5×5 k-mesh, 648-point k-mesh for the density of states): 19 s on 16 vCPUs (AMD EPYC)."]}}